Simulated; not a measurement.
{"formula": "Ba3Mo2O2(PO4)4", "space_group": "P-1", "property": "relaxed structure and formation energy", "method": {"name": "r²SCAN+U (U = 2.7 eV on Mo)", "program": "dft", "known_error": "On oxides and halides with a U in our tests, it missed measured formation enthalpies by 0.03 eV per atom and volumes by 1% on average. Its competing phases and elements may have used any of our builds. Put on one zero, their energies agreed within 0.13 meV per atom in nine of ten, but about one magnetic run in fifty ended in another state."}, "notes": ["A learned potential took the relaxation's first steps, and DFT finished it. No distortion of lower symmetry was looked for, except any that an order of spins or orbitals brings, so the crystal may be unstable against one.", "The hull is built from a list of measured and predicted phases of these elements, in the same method. Most of those were relaxed by a learned potential and then loosely by DFT, which in a few left the potential's cell as it was.", "The energies of the metals with a U, and of O₂, F₂ and Cl₂, each have a shift that is fitted to measured formation enthalpies.", "A label such as Ba1 counts that element's sites, in the structure's order.", "The formation energy is relative to bcc Ba, Mo's fitted energy, black P (measured enthalpies usually start from red P or else from white P, which lies higher) and O₂'s fitted energy.", "Our list of phases has no other structure of this formula, so none was compared.", "The gap in r²SCAN+U may be too narrow, but a U on Mo or W can also open a gap in a crystal that is really a metal.", "r²SCAN+U can choose the wrong magnetic order, or give one to a crystal that really has none.", "A U can give moments to a compound with one d electron that really has none, as it does the metal SrVO₃, and VO₂, whose ions really pair."], "caution": "Some of these results are doubtful; see the notes after them.", "values": {"formation_energy_eV_per_atom": -2.757, "energy_above_hull_meV_per_atom": 0, "band_gap_eV": 2.26, "gap_is_direct": false, "least_direct_gap_eV": 2.27, "density_g_per_cm3": 4.29, "volume_Å3_per_atom": 14.56, "magnetic_order": "ferromagnetic", "kind_of_order_is_decided_in_this_method": false, "net_moment_μB_per_formula_unit": 2.0, "dimensions_of_bonding": 3, "is_polar": false, "nearest_neighbours_Å": {"P–O": 1.52, "Mo–O": 1.7, "Ba–O": 2.69}, "neighbours": {"Ba1": "11 O (9 at 2.75 to 2.99 and 2 at 3.51 to 3.56 Å) [2 more O at 4.14 to 4.26 Å]", "Ba2 and Ba3": "11 O at 2.69 to 3.33 Å", "Mo1 and Mo2": "6 O (1 at 1.70 and 5 at 1.97 to 2.14 Å) [MoO₆ octahedron, uneven bonds, angles 79 to 99°]", "P1, P2, P3 and P4": "4 O at 1.52 to 1.57 Å", "O1, O4, O5, O7 and O14": "1 P at 1.54 to 1.57 Å, 1 Mo at 2.02 to 2.14 Å (P–O–Mo 131 to 151°) and 1 Ba at 2.75 to 3.03 Å", "O2, O12 and O13": "1 P at 1.53 to 1.55 Å, 1 Mo at 2.01 to 2.09 Å (P–O–Mo 135 to 145°) and 1 Ba at 3.15 to 3.18 Å", "O3, O6, O8, O10, O15 and O18": "1 P at 1.52 to 1.53 Å and 3 Ba at 2.69 to 3.22 Å", "O9 and O11": "1 Mo at 1.70 Å and 2 Ba (1 at 2.84 to 2.85 and 1 at 3.33 to 3.51 Å)", "O16": "1 P at 1.57 Å, 1 Mo at 2.03 Å (P–O–Mo 138°) and 2 Ba at 3.01 and 3.11 Å", "O17": "1 P at 1.53 Å and 1 Mo at 1.97 Å (P–O–Mo 143°)"}, "shortest_distances_of_other_pairs_Å": {"Ba–P": 3.35, "Ba–Mo": 3.75}, "lowest_mixture_of_other_formulas": [{"formula": "BaMo(PO4)2", "space_group": "C2/m", "share_of_atoms": 0.444, "formation_energy_eV_per_atom": -2.696, "structure_is_from": "the Materials Project"}, {"formula": "Ba2P2O7", "space_group": "Pnma", "share_of_atoms": 0.272, "formation_energy_eV_per_atom": -3.112, "structure_is_from": "the Materials Project"}, {"formula": "BaMo2O4(PO4)2", "space_group": "P2_1/c", "share_of_atoms": 0.21, "formation_energy_eV_per_atom": -2.429, "structure_is_from": "the Materials Project"}, {"formula": "BaMoO4", "space_group": "I4_1/a", "share_of_atoms": 0.074, "formation_energy_eV_per_atom": -2.666, "structure_is_from": "the Materials Project"}], "energy_above_that_mixture_meV_per_atom": -6}, "structure": {"cell": {"a": 4.841, "b": 9.247, "c": 17.949, "alpha": 88.02, "beta": 88.24, "gamma": 78.39}, "sites": [["Ba", "2i", 0.0387, 0.41, 0.3471], ["Ba", "2i", 0.2781, 0.9959, 0.7491], ["Ba", "2i", 0.403, 0.5951, 0.1455], ["Mo", "2i", 0.1947, 0.2351, 0.5525], ["Mo", "2i", 0.3304, 0.7731, 0.9482], ["P", "2i", 0.1305, 0.2635, 0.178], ["P", "2i", 0.1976, 0.1539, 0.9307], ["P", "2i", 0.2595, 0.8595, 0.5651], ["P", "2i", 0.3672, 0.7119, 0.3207], ["O", "2i", -0.006, 0.7995, 0.5426], ["O", "2i", 0.0069, 0.8244, 0.877], ["O", "2i", 0.0193, 0.5768, 0.8125], ["O", "2i", 0.112, 0.8423, 0.0425], ["O", "2i", 0.158, 0.0184, 0.5911], ["O", "2i", 0.1574, 0.176, 0.2522], ["O", "2i", 0.1719, 0.6981, 0.3892], ["O", "2i", 0.192, 0.2334, 0.855], ["O", "2i", 0.2287, 0.412, 0.5342], ["O", "2i", 0.2318, 0.8146, 0.2584], ["O", "2i", 0.2955, 0.5951, 0.963], ["O", "2i", 0.3334, 0.2388, 0.9874], ["O", "2i", 0.3536, 0.9937, 0.9243], ["O", "2i", 0.3763, 0.2252, 0.6537], ["O", "2i", 0.3968, 0.7611, 0.6285], ["O", "2i", 0.438, 0.2664, 0.1481], ["O", "2i", 0.4438, 0.8616, 0.4942], ["O", "2i", 0.4729, 0.5545, 0.2935]], "relaxed_in": "r²SCAN+U (U = 2.7 eV on Mo)", "before_relaxation": {"source": "a calculated one from the Materials Project", "space_group": "P-1", "cell": {"a": 4.927, "b": 9.366, "c": 18.266, "alpha": 88.31, "beta": 88.21, "gamma": 78.52}, "sites": [["Ba", "2i", 0.0377, 0.4087, 0.3466], ["Ba", "2i", 0.2738, 0.9968, 0.748], ["Ba", "2i", 0.4083, 0.5953, 0.1463], ["Mo", "2i", 0.1929, 0.2336, 0.5525], ["Mo", "2i", 0.3296, 0.7737, 0.9487], ["P", "2i", 0.1297, 0.2659, 0.1772], ["P", "2i", 0.2001, 0.1526, 0.9302], ["P", "2i", 0.2609, 0.859, 0.5655], ["P", "2i", 0.3661, 0.7122, 0.3214], ["O", "2i", 0.0003, 0.7975, 0.5427], ["O", "2i", 0.0118, 0.8213, 0.8765], ["O", "2i", 0.0184, 0.5754, 0.8116], ["O", "2i", 0.1053, 0.8419, 0.042], ["O", "2i", 0.1578, 0.0183, 0.5901], ["O", "2i", 0.1626, 0.1773, 0.2501], ["O", "2i", 0.1703, 0.6979, 0.3888], ["O", "2i", 0.1929, 0.229, 0.8547], ["O", "2i", 0.2252, 0.4127, 0.5345], ["O", "2i", 0.2334, 0.8144, 0.2598], ["O", "2i", 0.2978, 0.5934, 0.9632], ["O", "2i", 0.3407, 0.2379, 0.9848], ["O", "2i", 0.3521, 0.9924, 0.9243], ["O", "2i", 0.381, 0.224, 0.6526], ["O", "2i", 0.3916, 0.7644, 0.6298], ["O", "2i", 0.4309, 0.2706, 0.1458], ["O", "2i", 0.4483, 0.8599, 0.4963], ["O", "2i", 0.4719, 0.5555, 0.2942]]}}, "notes_on_the_results": {"notes": ["The lowest orders that were compared lie within 1 meV per magnetic atom of each other, so in this method the crystal would order only below about 10 K, if at all, unless other pairs of spins couple more strongly.", "Through their 11 O, Ba1 and Ba3 each share a face with 1 Mo, edges with 7 Ba, 1 Mo and 4 P, and corners with 1 Ba and 1 P. Through its 11 O, Ba2 shares a face with 1 Mo, edges with 6 Ba, 1 Mo and 5 P, and corners with 2 Ba and 1 P. Through its 6 O, Mo1 shares a face with 1 Ba, edges with 2 Ba, and corners with 5 P. Through its 6 O, Mo2 shares faces with 2 Ba, an edge with 1 Ba, and corners with 5 P. Through their 4 O, P1 and P4 each share edges with 4 Ba, and corners with 1 Ba and 2 Mo. Through its 4 O, P2 shares edges with 3 Ba, and corners with 3 Mo. Through its 4 O, P3 shares edges with 2 Ba, and corners with 1 Ba and 3 Mo.", "The relaxed crystal is itself among the listed phases, one from the Materials Project, and the Materials Project or the COD lists a sample in its space group.", "The magnetic order is undecided, since the lowest states are too close to rank with confidence.", "Occupations of the d shells' natural orbitals, out of 1 for each spin, with U = 2.7 eV on Mo: Mo1, majority 0.97, 0.41, 0.37, 0.35, 0.33 and minority 0.38, 0.33, 0.30 × 2, 0.16; Mo2, majority 0.98, 0.41, 0.37, 0.35, 0.33 and minority 0.38, 0.33, 0.31, 0.30, 0.16.", "The electrons with a U may settle in several states, and this is the lowest that a search found in this cell.", "The band gap is indirect, from the zone-boundary point k = (0.5, 0, 0.5) to a point near k = (−0.3, 0.18, 0.26). At their nearest, the two edges' k-points lie 0.28 Å⁻¹ apart. Both edges of the gap belong to the majority spin. The least direct gap within one spin lies at a point near k = (−0.42, 0.13, 0.22). Here k is in the reciprocal axes of the conventional cell."]}, "run_times": {"relaxation_and_ground_state": ["The learned potential PET-MAD, first guess at the structure, which DFT may not use (54 atoms): 21 s on 4 vCPUs (AMD EPYC).", "r²SCAN+U single point, 51 runs: from 11 s (54 atoms, 8 k-points, spin-polarised, light settings) to 3.0 min (108 atoms, 28 k-points, spin-polarised) on 16 vCPUs (AMD EPYC), summing to 36 min.", "r²SCAN+U search for the lowest filling of the orbitals, 2 runs (54 atoms, 6 k-points, spin-polarised, light settings): 26 to 92 s each on 16 vCPUs (AMD EPYC).", "r²SCAN+U relaxation (54 atoms, 18 k-points, spin-polarised, 8 steps): 73 s on 16 vCPUs (AMD EPYC).", "r²SCAN+U single point with band energies, 2 runs (54 atoms, 56 k-points, spin-polarised): 99 s (bands at 45 k-points) and 2.3 min (bands at 84 k-points) on 16 vCPUs (AMD EPYC).", "Together these used 11 vCPU-hours."]}}